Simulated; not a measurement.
{"formula": "Mg30CdZnO32", "space_group": "P4/mmm", "property": "Raman spectrum", "method": {"name": "harmonic modes at Γ, from force constants, Born charges and Raman tensors by perturbation theory in r²SCAN, with Placzek's formula for a powder's areas at 532 nm and 300 K, off resonance", "program": "The DFT code, with our own scripts for the modes, their symmetries and their areas", "known_error": "In our tests on 40 insulators, half of 110 measured Raman lines were met within 1.4%, and nine in ten within 7%; the line of largest area was the one that is measured strongest in 8 of 10 crystals (whose spectra we took from memory), and no efficiency was set against a measured one."}, "notes": ["Strongest means of largest area. Widths aren't calculated, and a narrow line may stand taller.", "Only a few kinds of bond are examined in naming a mode's motion, so it may also stretch others.", "The remaining notes are on the crystal's structure and ground state.", "The gap in r²SCAN is typically 20 to 30% too narrow, by our tests."], "structure": {"cell": {"a": 8.455, "c": 8.458}, "sites": [["Mg", "1a", 0, 0, 0], ["Mg", "1c", 0.5, 0.5, 0], ["Mg", "2e", 0, 0.5, 0.5], ["Mg", "2f", 0, 0.5, 0], ["Mg", "4j", 0.2502, 0.2502, 0], ["Mg", "4k", 0.2524, 0.2524, 0.5], ["Mg", "8s", 0.2524, 0, 0.2477], ["Mg", "8t", 0.2503, 0.5, 0.2498], ["Cd", "1b", 0, 0, 0.5], ["Zn", "1d", 0.5, 0.5, 0.5], ["O", "2g", 0, 0, 0.2364], ["O", "2h", 0.5, 0.5, 0.2463], ["O", "4i", 0, 0.5, 0.248], ["O", "4l", 0.2519, 0, 0], ["O", "4m", 0.2635, 0, 0.5], ["O", "4n", 0.2503, 0.5, 0], ["O", "4o", 0.2492, 0.5, 0.5], ["O", "8r", 0.2499, 0.2499, 0.2505]], "relaxed_in": "r²SCAN", "starting_structure": "a calculated one from the Materials Project"}, "values": {"lines_allowed_by_symmetry": 56, "strongest_line_cm-1": 652, "strongest_line_percent_of_area": 33, "strongest_line_efficiency_1e-9_per_cm_per_sr": 2.9, "total_efficiency_1e-9_per_cm_per_sr": 8.8, "lines": [{"frequency_cm-1": 212, "symmetry": "B2g", "area_percent_of_strongest": "<1", "kinetic_energy_and_motion": "Mg 71%, O 29%"}, {"frequency_cm-1": 215, "symmetry": "Eg", "area_percent_of_strongest": 3, "kinetic_energy_and_motion": "Mg 71%, O 29%"}, {"frequency_cm-1": 217, "symmetry": "Eg", "area_percent_of_strongest": 2, "kinetic_energy_and_motion": "Mg 74%, O 26%"}, {"frequency_cm-1": 255, "symmetry": "B1g", "area_percent_of_strongest": 2, "kinetic_energy_and_motion": "Mg 92%"}, {"frequency_cm-1": 255, "symmetry": "Eg", "area_percent_of_strongest": "<1", "kinetic_energy_and_motion": "Mg 89%"}, {"frequency_cm-1": 258, "symmetry": "A1g", "area_percent_of_strongest": "<1", "kinetic_energy_and_motion": "Mg 94%"}, {"frequency_cm-1": 261, "symmetry": "B1g", "area_percent_of_strongest": 2, "kinetic_energy_and_motion": "Mg 95%"}, {"frequency_cm-1": 314, "symmetry": "Eg", "area_percent_of_strongest": "<1", "kinetic_energy_and_motion": "Mg 89%"}, {"frequency_cm-1": 314, "symmetry": "B1g", "area_percent_of_strongest": 1, "kinetic_energy_and_motion": "Mg 67%, O 33%"}, {"frequency_cm-1": 315, "symmetry": "B2g", "area_percent_of_strongest": "<1", "kinetic_energy_and_motion": "Mg 90%"}, {"frequency_cm-1": 317, "symmetry": "A1g", "area_percent_of_strongest": 9, "kinetic_energy_and_motion": "Mg 69%, O 31%"}, {"frequency_cm-1": 319, "symmetry": "Eg", "area_percent_of_strongest": 1, "kinetic_energy_and_motion": "Mg 89%"}, {"frequency_cm-1": 320, "symmetry": "A1g", "area_percent_of_strongest": 2, "kinetic_energy_and_motion": "Mg 71%, O 29%"}, {"frequency_cm-1": 334, "symmetry": "A1g", "area_percent_of_strongest": "<1", "kinetic_energy_and_motion": "Mg 88%"}, {"frequency_cm-1": 335, "symmetry": "B1g", "area_percent_of_strongest": 7, "kinetic_energy_and_motion": "Mg 90%"}, {"frequency_cm-1": 340, "symmetry": "B1g", "area_percent_of_strongest": "<1", "kinetic_energy_and_motion": "Mg 98%"}, {"frequency_cm-1": 340, "symmetry": "Eg", "area_percent_of_strongest": "<1", "kinetic_energy_and_motion": "O 90%"}, {"frequency_cm-1": 345, "symmetry": "Eg", "area_percent_of_strongest": 19, "kinetic_energy_and_motion": "O 95%; stretches Mg–O"}, {"frequency_cm-1": 345, "symmetry": "B2g", "area_percent_of_strongest": 10, "kinetic_energy_and_motion": "O 96%; stretches Mg–O"}, {"frequency_cm-1": 351, "symmetry": "A1g", "area_percent_of_strongest": 6, "kinetic_energy_and_motion": "O 83%, Mg 17%"}, {"frequency_cm-1": 356, "symmetry": "B1g", "area_percent_of_strongest": 7, "kinetic_energy_and_motion": "O 79%, Mg 21%"}, {"frequency_cm-1": 357, "symmetry": "Eg", "area_percent_of_strongest": "<1", "kinetic_energy_and_motion": "O 89%; stretches Mg–O"}, {"frequency_cm-1": 368, "symmetry": "B1g", "area_percent_of_strongest": "<1", "kinetic_energy_and_motion": "O 94%; stretches Mg–O"}, {"frequency_cm-1": 370, "symmetry": "B2g", "area_percent_of_strongest": "<1", "kinetic_energy_and_motion": "Mg 98%"}, {"frequency_cm-1": 371, "symmetry": "Eg", "area_percent_of_strongest": "<1", "kinetic_energy_and_motion": "Mg 99%"}, {"frequency_cm-1": 373, "symmetry": "Eg", "area_percent_of_strongest": "<1", "kinetic_energy_and_motion": "Mg 92%"}, {"frequency_cm-1": 392, "symmetry": "B1g", "area_percent_of_strongest": 7, "kinetic_energy_and_motion": "O 78%, Mg 22%"}, {"frequency_cm-1": 392, "symmetry": "Eg", "area_percent_of_strongest": 2, "kinetic_energy_and_motion": "O 57%, Mg 43%; stretches Mg–O"}, {"frequency_cm-1": 393, "symmetry": "B2g", "area_percent_of_strongest": 2, "kinetic_energy_and_motion": "O 59%, Mg 41%; stretches Mg–O"}, {"frequency_cm-1": 397, "symmetry": "A1g", "area_percent_of_strongest": "<1", "kinetic_energy_and_motion": "O 80%, Mg 20%"}, {"frequency_cm-1": 409, "symmetry": "Eg", "area_percent_of_strongest": 3, "kinetic_energy_and_motion": "O 75%, Mg 25%; stretches Mg–O"}, {"frequency_cm-1": 411, "symmetry": "B2g", "area_percent_of_strongest": 3, "kinetic_energy_and_motion": "Mg 51%, O 49%; stretches Mg–O"}, {"frequency_cm-1": 412, "symmetry": "Eg", "area_percent_of_strongest": "<1", "kinetic_energy_and_motion": "O 53%, Mg 47%; stretches Mg–O"}, {"frequency_cm-1": 415, "symmetry": "B1g", "area_percent_of_strongest": 4, "kinetic_energy_and_motion": "Mg 54%, O 46%"}, {"frequency_cm-1": 415, "symmetry": "A1g", "area_percent_of_strongest": 3, "kinetic_energy_and_motion": "Mg 62%, O 38%"}, {"frequency_cm-1": 419, "symmetry": "A1g", "area_percent_of_strongest": 7, "kinetic_energy_and_motion": "Mg 62%, O 38%"}, {"frequency_cm-1": 437, "symmetry": "B2g", "area_percent_of_strongest": "<1", "kinetic_energy_and_motion": "O 85%, Mg 15%; stretches Mg–O"}, {"frequency_cm-1": 439, "symmetry": "Eg", "area_percent_of_strongest": 7, "kinetic_energy_and_motion": "O 85%, Mg 15%; stretches Mg–O"}, {"frequency_cm-1": 449, "symmetry": "Eg", "area_percent_of_strongest": 2, "kinetic_energy_and_motion": "O 92%; stretches Mg–O"}, {"frequency_cm-1": 450, "symmetry": "A1g", "area_percent_of_strongest": 1, "kinetic_energy_and_motion": "O 82%, Mg 18%"}, {"frequency_cm-1": 466, "symmetry": "B1g", "area_percent_of_strongest": 7, "kinetic_energy_and_motion": "O 94%"}, {"frequency_cm-1": 467, "symmetry": "A1g", "area_percent_of_strongest": 18, "kinetic_energy_and_motion": "O 95%"}, {"frequency_cm-1": 486, "symmetry": "B2g", "area_percent_of_strongest": "<1", "kinetic_energy_and_motion": "O 99%; stretches Mg–O"}, {"frequency_cm-1": 486, "symmetry": "Eg", "area_percent_of_strongest": 4, "kinetic_energy_and_motion": "O 99%; stretches Mg–O"}, {"frequency_cm-1": 494, "symmetry": "Eg", "area_percent_of_strongest": 1, "kinetic_energy_and_motion": "O 100%; stretches Mg–O"}, {"frequency_cm-1": 566, "symmetry": "B2g", "area_percent_of_strongest": 8, "kinetic_energy_and_motion": "O 99%; stretches Mg–O"}, {"frequency_cm-1": 567, "symmetry": "Eg", "area_percent_of_strongest": 7, "kinetic_energy_and_motion": "O 100%; stretches Mg–O"}, {"frequency_cm-1": 582, "symmetry": "A1g", "area_percent_of_strongest": 6, "kinetic_energy_and_motion": "O 90%"}, {"frequency_cm-1": 584, "symmetry": "B2g", "area_percent_of_strongest": 7, "kinetic_energy_and_motion": "O 72%, Mg 28%"}, {"frequency_cm-1": 584, "symmetry": "Eg", "area_percent_of_strongest": 2, "kinetic_energy_and_motion": "O 72%, Mg 28%"}, {"frequency_cm-1": 600, "symmetry": "A1g", "area_percent_of_strongest": 22, "kinetic_energy_and_motion": "O 77%, Mg 23%"}, {"frequency_cm-1": 600, "symmetry": "B1g", "area_percent_of_strongest": "<1", "kinetic_energy_and_motion": "O 75%, Mg 25%"}, {"frequency_cm-1": 616, "symmetry": "A1g", "area_percent_of_strongest": 4, "kinetic_energy_and_motion": "O 74%, Mg 26%"}, {"frequency_cm-1": 637, "symmetry": "A1g", "area_percent_of_strongest": 2, "kinetic_energy_and_motion": "O 76%, Mg 24%"}, {"frequency_cm-1": 638, "symmetry": "B1g", "area_percent_of_strongest": "<1", "kinetic_energy_and_motion": "O 76%, Mg 24%"}, {"frequency_cm-1": 652, "symmetry": "A1g", "area_percent_of_strongest": 100, "kinetic_energy_and_motion": "O 89%"}], "optical_modes_by_where_symmetry_allows_them": {"Raman": "15A1g + 12B1g + 10B2g + 19Eg", "infrared": "20A2u + 32Eu", "neither Raman nor infrared": "3A1u + 9A2g + 6B1u + 12B2u"}, "mean_electronic_permittivity": 3.11}, "ground_state": {"method": "r²SCAN", "program": "dft", "energy_above_hull_meV_per_atom": 17, "magnetic_order": "none"}, "notes_on_the_results": {"notes": ["In the vibration at 652 cm⁻¹, with the largest move of an atom taken as 0.1 Å, the first-order changes of length include −0.01 to +0.10 Å for Mg–O (2.00 to 2.14 Å long, and changing most at 2.00) and −0.10 Å for Cd–O (2.23 Å long).", "For the three strongest lines, the sites with at least 15% of the kinetic energy are: O5 (55%) and O1 (27%) in the A1g line at 652 cm⁻¹; O7 (32%) in the A1g line at 600 cm⁻¹; O8 (56%) and O1 (16%) in the Eg line at 345 cm⁻¹. An element's sites are numbered in the structure's order.", "A separate calculation of its harmonic spectrum, by frozen waves, found no imaginary mode at its own wavevectors."]}, "run_times": {"this_property": ["r²SCAN DFPT Γ-point phonons, permittivity and Born charges with their ground state (64 atoms, 3×3×3 k-mesh, further k-points of its own for the field's response): 4.1 min on 16 vCPUs (AMD EPYC).", "r²SCAN DFPT Raman tensors and χ⁽²⁾ with their ground state (64 atoms, 2×2×2 k-mesh, 3×3×3 k-mesh for the density and further k-points of its own for the field's response): 3.8 min on 16 vCPUs (Intel Xeon).", "Together these used 2.1 vCPU-hours."]}}